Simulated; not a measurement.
{"series": "Core levels after adsorption of substituted benzenes on bare NiSi(010), in the setting Pnma, whose b is the shortest axis", "what_changes": "the substituent", "about": "These values are gathered from the members' own records, and the series may have further members that aren't given here. A pair of members is compared in the methods that have both. The methods disagree on it if two put it in opposite orders, each by more than any stated margin, and it's otherwise too close to tell if one is within that margin. Signs are counted likewise. A percentage is null where the mean size is within the margin. Agreement between methods doesn't show that they're right.", "quantities": [{"quantity": "C 1s binding energy from the Fermi level, in eV", "methods_and_checks": ["Plane-wave PAW DFT in VASP 6.6.1, as the difference of total energies with and without a core hole, corrected on a surface for the hole's periodic images. Each functional takes the same structure, which r²SCAN+rVV10 in our DFT code relaxed, mostly from a learned potential's proposal. Each element's binding energies are tied to one measured line, so the functionals' agreement on their size shows little, and it's their changes between members that test them. The runs have a frozen core, and on our test molecules r²SCAN's 2p shifts of Al, Si, P and S were on average 6 to 7% larger than all-electron PySCF's, by up to 0.6 eV, and some metals' were off by as large a share or more. A small shift whose initial- and final-state parts nearly cancel can be off by a larger one. A member with unlike atoms of an element gives the sort that its note names. Unless the quantity names an element, that atom can be of another element from one member to the next, as the one that binds comes first. Outside metals each face has its own zero, its vacuum level, so a change of binding energy between faces includes that of their potentials, and spectra wouldn't show it as it stands. Members can differ in their site and coverage, and their own records have the known errors."], "members": [{"member": "C6H6", "note": "1s of C in C6H6, bonded to H and 2 C, and to Si of the surface; its sort is unchecked against measurements", "r²SCAN": 284.57, "RPBE": 284.55, "PBEsol": 284.63}, {"member": "aniline", "note": "1s of C in aniline, bonded to H and 2 C, and to Si of the surface; its sort is unchecked against measurements", "r²SCAN": 284.81, "RPBE": 284.78, "PBEsol": 284.86}], "agreement": {"margin": 0.1, "all methods": {"on_each_member's_sign": {"agree": 2, "disagree": 0}, "on_each_pair's_order": {"agree": 1, "disagree": 0}}, "RPBE against r²SCAN": {"on_each_member's_sign": {"agree": 2, "disagree": 0}, "on_each_pair's_order": {"agree": 1, "disagree": 0}, "mean_difference": -0.025, "mean_absolute_difference_as_percent_of_the_mean_size": 0.0, "mean_absolute_difference_in_changes_between_members_as_percent_of_their_mean_size": 4.2}, "PBEsol against r²SCAN": {"on_each_member's_sign": {"agree": 2, "disagree": 0}, "on_each_pair's_order": {"agree": 1, "disagree": 0}, "mean_difference": 0.055, "mean_absolute_difference_as_percent_of_the_mean_size": 0.0, "mean_absolute_difference_in_changes_between_members_as_percent_of_their_mean_size": 4.2}}}, {"quantity": "shift of the named atom's line from the free molecule's, in eV", "methods_and_checks": ["Plane-wave PAW DFT in VASP 6.6.1, as the difference of total energies with and without a core hole, corrected on a surface for the hole's periodic images. Each functional takes the same structure, which r²SCAN+rVV10 in our DFT code relaxed, mostly from a learned potential's proposal. Each element's binding energies are tied to one measured line, so the functionals' agreement on their size shows little, and it's their changes between members that test them. The runs have a frozen core, and on our test molecules r²SCAN's 2p shifts of Al, Si, P and S were on average 6 to 7% larger than all-electron PySCF's, by up to 0.6 eV, and some metals' were off by as large a share or more. A small shift whose initial- and final-state parts nearly cancel can be off by a larger one. A member with unlike atoms of an element gives the sort that its note names. Unless the quantity names an element, that atom can be of another element from one member to the next, as the one that binds comes first. Outside metals each face has its own zero, its vacuum level, so a change of binding energy between faces includes that of their potentials, and spectra wouldn't show it as it stands. Members can differ in their site and coverage, and their own records have the known errors."], "members": [{"member": "C6H6", "note": "1s of C in C6H6, bonded to H and 2 C, and to Si of the surface; counted from free C6H6's C bonded to H and 2 C; its sort is unchecked against measurements", "r²SCAN": -1.02, "RPBE": -1.15, "PBEsol": -1.05}, {"member": "aniline", "note": "1s of C in aniline, bonded to H and 2 C, and to Si of the surface; counted from free aniline's C bonded to H and 2 C (the one at 289.86 eV in r²SCAN, 1.39 and 1.40 Å from its heavy neighbours); its sort is unchecked against measurements. Of its like atoms that share a line, only the one with the hole gives the shift. They differ in the gas, so a step to another member can include a change of atom.", "r²SCAN": -0.33, "RPBE": -0.45, "PBEsol": -0.37}], "agreement": {"margin": 0.1, "all methods": {"on_each_member's_sign": {"agree": 2, "disagree": 0}, "on_each_pair's_order": {"agree": 1, "disagree": 0}}, "RPBE against r²SCAN": {"on_each_member's_sign": {"agree": 2, "disagree": 0}, "on_each_pair's_order": {"agree": 1, "disagree": 0}, "mean_difference": -0.125, "mean_absolute_difference_as_percent_of_the_mean_size": 18.5, "mean_absolute_difference_in_changes_between_members_as_percent_of_their_mean_size": 1.4}, "PBEsol against r²SCAN": {"on_each_member's_sign": {"agree": 2, "disagree": 0}, "on_each_pair's_order": {"agree": 1, "disagree": 0}, "mean_difference": -0.035, "mean_absolute_difference_as_percent_of_the_mean_size": 5.2, "mean_absolute_difference_in_changes_between_members_as_percent_of_their_mean_size": 1.4}}}, {"quantity": "shift from the substrate's own line, of a surface atom that the species has changed, in eV", "methods_and_checks": ["Plane-wave PAW DFT in VASP 6.6.1, as the difference of total energies with and without a core hole, corrected on a surface for the hole's periodic images. Each functional takes the same structure, which r²SCAN+rVV10 in our DFT code relaxed, mostly from a learned potential's proposal. Each element's binding energies are tied to one measured line, so the functionals' agreement on their size shows little, and it's their changes between members that test them. The runs have a frozen core, and on our test molecules r²SCAN's 2p shifts of Al, Si, P and S were on average 6 to 7% larger than all-electron PySCF's, by up to 0.6 eV, and some metals' were off by as large a share or more. A small shift whose initial- and final-state parts nearly cancel can be off by a larger one. A member with unlike atoms of an element gives the sort that its note names. Unless the quantity names an element, that atom can be of another element from one member to the next, as the one that binds comes first. Outside metals each face has its own zero, its vacuum level, so a change of binding energy between faces includes that of their potentials, and spectra wouldn't show it as it stands. Members can differ in their site and coverage, and their own records have the known errors."], "members": [{"member": "C6H6", "note": "2p3/2 of surface Ni bonded to 4 Si, and to 2 C of the species; its sort is unchecked against measurements", "r²SCAN": -0.57, "RPBE": -0.54, "PBEsol": -0.53}, {"member": "aniline", "note": "2p3/2 of surface Ni bonded to 4 Si, and to 2 C of the species; its sort is unchecked against measurements", "r²SCAN": -0.57, "RPBE": -0.55, "PBEsol": -0.54}], "agreement": {"margin": 0.1, "all methods": {"on_each_member's_sign": {"agree": 2, "disagree": 0}, "on_each_pair's_order": {"agree": 0, "disagree": 0, "too_close_to_tell": 1}}, "RPBE against r²SCAN": {"on_each_member's_sign": {"agree": 2, "disagree": 0}, "on_each_pair's_order": {"agree": 0, "disagree": 0, "too_close_to_tell": 1}, "mean_difference": 0.025, "mean_absolute_difference_as_percent_of_the_mean_size": 4.4, "mean_absolute_difference_in_changes_between_members_as_percent_of_their_mean_size": null}, "PBEsol against r²SCAN": {"on_each_member's_sign": {"agree": 2, "disagree": 0}, "on_each_pair's_order": {"agree": 0, "disagree": 0, "too_close_to_tell": 1}, "mean_difference": 0.035, "mean_absolute_difference_as_percent_of_the_mean_size": 6.1, "mean_absolute_difference_in_changes_between_members_as_percent_of_their_mean_size": null}}}]}